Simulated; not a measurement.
{"formula": "AgHg2AlS4", "space_group": "I-42m", "property": "doping limits", "method": {"name": "r²SCAN supercells of the charged native defects, at one k-point, corrected for their size, and set against HSE06's band edges", "program": "VASP 6.6.1, with our DFT code for the band edges and the permittivity, and pydefect 0.10.1 for the correction", "known_error": "Where two crystals' limits differed by 0.75 eV or more, the one with the lower value had reached the higher measured carrier density in 26 of 26 p-type pairs, mostly against three oxides, and 36 of 47 n-type ones, and in wide gaps the limits can be too hopeful by 0.7 eV or more."}, "notes": ["The limits are from vacancies of Ag, Hg, Al and S; interstitial Ag, Hg, Al and S; the antisites S on Ag, S on Hg, S on Al, Ag on S, Hg on S, Hg on Ag, Al on S, Al on Ag, Al on Hg, Ag on Hg, Ag on Al and Hg on Al. Net charges are in brackets, with any spin. With its electrons paired, each is taken at its usual charges, or, if it has none, at growing charges of both signs, up to one that is too great for it, and beyond 4 only as far as its ions' full charges lead. Unpaired electrons are tried where one of those states has a level for them. A listed state needn't be the defect's stable one anywhere in the gap, and at a high charge may include carriers that the host traps beside it. The supercell has 48 atoms, and its images lie 10.8 Å apart. There, at one mean-value k-point, away from Γ, VASP relaxed 69 defect structures with PBEsol, and then, with r²SCAN, each defect's best at each charge that it held. A relaxation stops, often at its first step in the second functional, once it is predicted to gain under 4 meV more in the first or 8 meV in the second, and that gain is counted. One that runs out of steps may have up to 50 meV left. The size correction (after Kumagai and Oba) uses a static permittivity of 12.3 to 17.8 by axis.", "A limit is the Fermi level at which the first of these native defects costs nothing, and says nothing of whether a dopant dissolves or is shallow.", "The remaining notes are on the crystal's structure and ground state.", "r²SCAN puts Cu's and Ag's filled d levels too high, so such a compound's gap is typically 0.6 to 1.1 eV too narrow, and can close."], "caution": "Some of these results are doubtful; see the notes after them.", "structure": {"cell": {"a": 5.837, "c": 11.056}, "sites": [["Ag", "2a", 0, 0, 0], ["Hg", "4d", 0, 0.5, 0.25], ["Al", "2b", 0, 0, 0.5], ["S", "8i", 0.2283, 0.2283, 0.3865]], "relaxed_in": "r²SCAN", "starting_structure": "a calculated one, made by putting other elements into a structure from the Materials Project or the Crystallography Open Database and relaxing it with the learned potential PET-OMat"}, "values": {"host_band_gap_eV": 1.57, "p_type_limit_above_valence_band_eV": 0.67, "n_type_limit_below_conduction_band_eV": 0.01, "growth_for_these_limits": "the best for each doping"}, "ground_state": {"method": "r²SCAN", "program": "our DFT code", "energy_above_hull_meV_per_atom": 22, "magnetic_order": "none"}, "notes_on_the_results": {"notes": ["Aligned by the mean electrostatic potential, HSE06's valence-band top lies 0.49 eV below r²SCAN's, and its conduction-band bottom 0.21 eV above r²SCAN's, whose gap is 0.86 eV with the supercell's settings. These values leave out spin–orbit coupling, which narrows the ground state's gap by 0.03 eV. The chemical potentials are bounded by the crystal's competing phases, calculated in our DFT code with r²SCAN at 0 K. Any lower form of its own formula is ignored. These energies put the crystal 22 meV per atom above its competing phases of other formulas, which is within the functional's error, so it is taken as level with them, which narrows the chemical potentials' range or fixes them.", "p-type limit: 0.67 eV, counted from the valence-band top into the gap. With the Fermi level there, Hg on Ag (+) costs nothing. This is with chemical potentials, counted from the elements at 0 K, of −0.18 eV for Ag, −0.45 eV for Hg, −3.41 eV for Al and −0.03 eV for S, in equilibrium with solid HgS from the Materials Project, solid AgAlS₂ from the Materials Project, solid AgS₂ (structure by analogy) and solid Ag₂HgS₂ from Alexandria. The limit depends on how stable solid AgS₂ and solid Ag₂HgS₂ really are, for which only a predicted structure was used.", "In that growth, with the Fermi level at the valence-band top, the formation energies, in the order in which the donors would pin it, are −0.67 eV for Hg on Ag (+), −0.61 eV for Al on Hg (+), −1.10 eV for interstitial Al (3+), −0.55 eV for Al on Ag (2+), −0.06 eV for interstitial Ag (+), −0.05 eV for interstitial Hg (2+), 0.15 eV for the S vacancy (2+), 0.16 eV for Hg on S (2+), 0.32 eV for S on Al (3+), 0.40 eV for Ag on S (3+), 0.61 eV for S on Hg (2+), 0.64 eV for S on Al (2+, spin 1/2), 2.23 eV for Al on S (5+), 0.58 eV for S on Ag (+), 3.07 eV for Al on S (4+, spin 1/2), 2.56 eV for Al on S (3+), 1.02 eV for S on Hg (+, spin 1/2), 1.39 eV for Ag on S (+), 1.57 eV for S on Al (+), 3.49 eV for Al on S (2+, spin 1/2) and 4.06 eV for Al on S (+). Where a defect costs more at a greater charge, by these energies it never takes that charge with the Fermi level in the gap. Hg on Ag (+) has 4 S at 2.58 Å, where Ag had 4 S at 2.57 Å.", "n-type limit: 0.01 eV, counted from the conduction-band bottom into the gap. With the Fermi level there, the Ag vacancy (−) and Ag on Hg (−) cost nothing. By HSE06's edges that is too near the edge to tell whether n-type doping is hindered. This is with chemical potentials, counted from the elements at 0 K, of −0.11 eV for Ag, 0.00 eV for Hg, −2.58 eV for Al and −0.48 eV for S, in equilibrium with elemental Hg, solid HgS from the Materials Project and solid AgAlS₂ from the Materials Project.", "In that growth, with the Fermi level at the conduction-band bottom, the formation energies, in the order in which the acceptors would pin it, are −0.01 eV for the Ag vacancy (−), −0.01 eV for Ag on Hg (−), 0.51 eV for the Hg vacancy (2−), 0.47 eV for Hg on Al (−), 1.04 eV for Ag on Al (2−), 1.69 eV for the Al vacancy (3−), 1.70 eV for the S vacancy (2−), 1.92 eV for the Al vacancy (2−, spin 1/2), 1.39 eV for Ag on Al (−, spin 1/2), 4.36 eV for Ag on S (3−), 2.95 eV for interstitial S (2−), 1.64 eV for the S vacancy (−, spin 1/2), 1.74 eV for the Hg vacancy (−, spin 1/2), 3.62 eV for Ag on S (2−, spin 1/2), 5.90 eV for Al on S (3−), 2.33 eV for Ag on S (−), 2.59 eV for Hg on S (−, spin 1/2), 5.86 eV for Al on S (2−, spin 1/2), 3.07 eV for interstitial S (−, spin 1/2) and 5.09 eV for Al on S (−). Where a defect costs more at a greater charge, by these energies it never takes that charge with the Fermi level in the gap. For Hg on S (2−) and Hg on S (4−) there is only a rough estimate from PBEsol, by which each would pin the Fermi level later. Around the Ag vacancy (−), its 4 nearest S (at first 2.57 Å away) move about 0.15 Å inwards.", "S on Ag (3+), S on Ag (2+), S on Hg (4+), S on Hg (3+), Hg on S (4+) and Hg on S (3+) are left out, since each doesn't hold that charge here, and takes electrons from the valence band or from distant atoms. Whether a defect holds a charge was tested only in PBEsol or r²SCAN, so a state that is left out might be held with the Fermi level between r²SCAN's band edge and HSE06's. A hole or an electron in a wide orbital that is made of a band's own states is taken to move with that band's edge from r²SCAN to HSE06. The formation energies above include that change, which is 0.49 eV for the Hg vacancy (−, spin 1/2) and 0.21 eV for Ag on S (2−, spin 1/2)."]}, "run_times": {"this_property": ["Our DFT code, HSE06 single point with band energies (8 atoms, 75 k-points, bands at 2 k-points): 39 s on 16 vCPUs (AMD EPYC).", "Our DFT code, r²SCAN single point with band energies (8 atoms, 5×5×5 k-mesh, bands at 4 k-points): 10 s on 4 vCPUs (AMD EPYC).", "Our DFT code, r²SCAN DFPT Γ-point phonons, permittivity and Born charges with their ground state (8 atoms, 147 k-points, 8×8×8 k-mesh for the density and further k-points of its own for the field's response): 38 s on 16 vCPUs (AMD EPYC).", "Our DFT code, r²SCAN DFPT Γ-point phonons with their ground state (8 atoms, 432 k-points): 45 s on 16 vCPUs (AMD EPYC).", "pydefect, finite-size charge corrections, 112 runs: 2 to 6 s each on 4 vCPUs, summing to 5.0 min.", "Its runs, timed or not, include those on the perfect crystal, and any on an element, but not those behind its hull of competing phases."]}}